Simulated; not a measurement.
{"formula": "Cs2NpF7", "space_group": "C2/c", "property": "Bader charges", "method": {"name": "r²SCAN+U (U = 1 eV on Np), with Bader's analysis of the density", "program": "our DFT code", "known_error": "In our tests on over 100 crystals, our DFT code's and VASP's mean charges of an element differed by 0.01 e in the median, and by about 0.3 e at most, in perchlorates, where our DFT code's match a calculation with all the electrons."}, "notes": ["Sites are numbered by element in the order of the structure's list, and are given only where an element's atoms differ by 0.05 e or more.", "A Bader charge is not an oxidation state: in a salt it's usually smaller, and in an alloy it also counts how the atoms share the space.", "Our own script averages the atoms' charges, and gives any maximum of the density on a bond between two like atoms of a non-metal or metalloid to those atoms.", "The values leave out spin–orbit coupling.", "The remaining notes are on the crystal's structure and ground state.", "The ground state's moments on neptunium are the spins alone, without the orbital moments that spin–orbit coupling brings. The real moments on neptunium, and their order, may be quite different, or they may vanish.", "With spin–orbit coupling a gap in r²SCAN+U is usually too narrow, so it needn't be nearer the real one than the gap without.", "r²SCAN+U can choose the wrong magnetic order, or give one to a crystal that really has none."], "caution": "The crystal's structure or ground state is in some doubt; see the notes after the results.", "structure": {"cell": {"a": 15.191, "b": 7.294, "c": 8.553, "beta": 128.41}, "sites": [["Cs", "8f", 0.1695, 0.0145, 0.2218], ["Np", "4e", 0, 0.547, 0.25], ["F", "4e", 0, 0.8477, 0.25], ["F", "8f", 0.1036, 0.3065, 0.415], ["F", "8f", 0.0707, 0.3783, 0.0495], ["F", "8f", 0.1607, 0.3802, 0.8424]], "relaxed_in": "r²SCAN+U (U = 1 eV on Np)", "starting_structure": "a calculated one from the Alexandria database"}, "values": {"mean_charges_e": {"Cs": 0.94, "Np": 3.1, "F": -0.71}, "charges_of_unlike_sites_e": {"F1": -0.74, "F2": -0.73, "F3": -0.7, "F4": -0.69}, "mean_basin_volumes_Å3": {"Cs": 34.4, "Np": 13.6, "F": 14.7}}, "ground_state": {"method": "r²SCAN+U", "program": "our DFT code", "energy_above_hull_meV_per_atom": 0, "magnetic_order": "ferromagnetic", "kind_of_order_is_decided_in_this_method": false}, "notes_on_the_results": {"notes": ["The remaining notes are on the crystal's structure and ground state.", "The crystal's relaxation moved far from the starting structure.", "The magnetic order is undecided, since the lowest states are too close to rank with confidence.", "The gap depends on the order: in r²SCAN+U and on the same k-points, another state, with opposed spins and no net moment, has a gap that is 0.11 eV wider."]}, "run_times": {"this_property": ["Our DFT code, r²SCAN+U single point with Bader charges (20 atoms, 120 k-points, spin-polarised): 74 s on 16 vCPUs (Intel Xeon)."]}}